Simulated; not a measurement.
{"formula": "FePt3Zn", "space_group": "C2/c", "property": "band gap", "method": {"name": "HSE06, without phonons or spin–orbit coupling", "program": "dft", "known_error": "In our tests HSE06 closed several narrow gaps, of up to 0.3 eV, and an optical one of 0.75 eV. A zero can also be false where the real crystal has a lower symmetry."}, "notes": ["The remaining notes are on the crystal's structure and ground state.", "r²SCAN puts the magnetic metals Cr, Fe and Co too low in energy beside many of their compounds, so one that has been made can seem unstable, most of all where that element is among its competing phases.", "r²SCAN can give a metal moments that are too large, or that the real one lacks, and can choose the wrong order."], "structure": {"cell": {"a": 4.529, "b": 14.481, "c": 4.532, "beta": 103.88}, "sites": [["Fe", "4e", 0, 0.1469, 0.25], ["Pt", "4e", 0, 0.5599, 0.25], ["Pt", "4e", 0, 0.7504, 0.25], ["Pt", "4e", 0, 0.9425, 0.25], ["Zn", "4e", 0, 0.3495, 0.25]], "relaxed_in": "r²SCAN", "starting_structure": "a calculated one from the Alexandria database"}, "values": {"band_gap_eV": 0.0}, "ground_state": {"method": "r²SCAN", "program": "dft", "energy_above_hull_meV_per_atom": 52, "band_gap_eV": 0.0, "band_gap_with_spin_orbit_eV": 0.0, "magnetic_order": "ferromagnetic"}, "notes_on_the_results": {"notes": ["Neither spin has a gap at the Fermi level in HSE06."]}, "run_times": {"this_property": ["HSE06 single point with band energies (10 atoms, 100 k-points, bands at 12 k-points, spin-polarised): 60 s on 16 vCPUs (AMD EPYC).", "HSE06 single point (10 atoms, 100 k-points, spin-polarised): 46 s on 16 vCPUs (AMD EPYC).", "Together these used 28 vCPU-minutes."]}}